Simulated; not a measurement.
{"series": "Responses to fields and strains: ZrO2 with n Sr on cation sites and 2n Nb on cation sites, in a cell of 32 formula units, stress-free", "what_changes": "the number n", "about": "These values are gathered from the members' own records, and the series may have further members that aren't given here. A pair of members is compared in the methods that have both. The methods disagree on it if two put it in opposite orders, each by more than any stated margin, and it's otherwise too close to tell if one is within that margin. Signs are counted likewise. A percentage is null where the mean size is within the margin. Agreement between methods doesn't show that they're right.", "quantities": [{"quantity": "the polar phase's mean static permittivity", "methods_and_checks": ["DFT, for one domain at 0 K, from structures that the learned potential PET-MAD proposed. Each functional has its own relaxations. Against measurements, the static permittivity of stress-free cells in r²SCAN+rVV10 had errors of −31 to +145% (8 values) in HfO2 and its alloys and −11 to +27% (6 values) in ZrO2 and its alloys."], "members": [{"member": "n = 0 (Zr32O64)", "r²SCAN+rVV10": 25.0, "r²SCAN": 25.8, "PBEsol": 26.4, "LDA": 24.5, "HSE06": 24.8}, {"member": "n = 1 (Zr29Nb2SrO64)", "r²SCAN+rVV10": 26.4, "r²SCAN": 27.4, "PBEsol": 27.7, "LDA": 25.6, "HSE06": 26.5}, {"member": "n = 2 (Zr26Nb4Sr2O64)", "r²SCAN+rVV10": 30.0, "r²SCAN": 31.9, "PBEsol": 31.3, "LDA": 28.8, "HSE06": 31.2}], "agreement": {"margin": 0.3, "all methods": {"on_each_member's_sign": {"agree": 3, "disagree": 0}, "on_each_pair's_order": {"agree": 3, "disagree": 0}}, "r²SCAN against r²SCAN+rVV10": {"on_each_member's_sign": {"agree": 3, "disagree": 0}, "on_each_pair's_order": {"agree": 3, "disagree": 0}, "mean_difference": 1.23, "mean_absolute_difference_as_percent_of_the_mean_size": 4.5, "mean_absolute_difference_in_changes_between_members_as_percent_of_their_mean_size": 22.0}, "PBEsol against r²SCAN+rVV10": {"on_each_member's_sign": {"agree": 3, "disagree": 0}, "on_each_pair's_order": {"agree": 3, "disagree": 0}, "mean_difference": 1.33, "mean_absolute_difference_as_percent_of_the_mean_size": 4.9, "mean_absolute_difference_in_changes_between_members_as_percent_of_their_mean_size": 2.0}, "LDA against r²SCAN+rVV10": {"on_each_member's_sign": {"agree": 3, "disagree": 0}, "on_each_pair's_order": {"agree": 3, "disagree": 0}, "mean_difference": -0.833, "mean_absolute_difference_as_percent_of_the_mean_size": 3.1, "mean_absolute_difference_in_changes_between_members_as_percent_of_their_mean_size": 14.0}, "HSE06 against r²SCAN+rVV10": {"on_each_member's_sign": {"agree": 3, "disagree": 0}, "on_each_pair's_order": {"agree": 3, "disagree": 0}, "mean_difference": 0.367, "mean_absolute_difference_as_percent_of_the_mean_size": 1.8, "mean_absolute_difference_in_changes_between_members_as_percent_of_their_mean_size": 28.0}}}, {"quantity": "the polar phase's e33, in C/m²", "methods_and_checks": ["DFT, for one domain at 0 K, from structures that the learned potential PET-MAD proposed. Each functional has its own relaxations. Signs are for an axis along the polarisation, as counted from the fluorite structure. This quantity wasn't checked against measurements in HfO2 or ZrO2."], "members": [{"member": "n = 0 (Zr32O64)", "r²SCAN+rVV10": -1.66, "r²SCAN": -1.48, "PBEsol": -1.56, "LDA": -1.78, "HSE06": -1.41}, {"member": "n = 1 (Zr29Nb2SrO64)", "r²SCAN+rVV10": -1.71, "r²SCAN": -1.56, "PBEsol": -1.57, "LDA": -1.8, "HSE06": -1.5}, {"member": "n = 2 (Zr26Nb4Sr2O64)", "r²SCAN+rVV10": -1.45, "r²SCAN": -1.48, "PBEsol": -1.3, "LDA": -1.43, "HSE06": -1.62}], "agreement": {"margin": 0.015, "all methods": {"on_each_member's_sign": {"agree": 3, "disagree": 0}, "on_each_pair's_order": {"agree": 0, "disagree": 2, "too_close_to_tell": 1}}, "r²SCAN against r²SCAN+rVV10": {"on_each_member's_sign": {"agree": 3, "disagree": 0}, "on_each_pair's_order": {"agree": 2, "disagree": 0, "too_close_to_tell": 1}, "mean_difference": 0.1, "mean_absolute_difference_as_percent_of_the_mean_size": 7.5, "mean_absolute_difference_in_changes_between_members_as_percent_of_their_mean_size": 80.8}, "PBEsol against r²SCAN+rVV10": {"on_each_member's_sign": {"agree": 3, "disagree": 0}, "on_each_pair's_order": {"agree": 2, "disagree": 0, "too_close_to_tell": 1}, "mean_difference": 0.13, "mean_absolute_difference_as_percent_of_the_mean_size": 8.1, "mean_absolute_difference_in_changes_between_members_as_percent_of_their_mean_size": 19.2}, "LDA against r²SCAN+rVV10": {"on_each_member's_sign": {"agree": 3, "disagree": 0}, "on_each_pair's_order": {"agree": 3, "disagree": 0}, "mean_difference": -0.0633, "mean_absolute_difference_as_percent_of_the_mean_size": 4.8, "mean_absolute_difference_in_changes_between_members_as_percent_of_their_mean_size": 53.8}, "HSE06 against r²SCAN+rVV10": {"on_each_member's_sign": {"agree": 3, "disagree": 0}, "on_each_pair's_order": {"agree": 1, "disagree": 2}, "mean_difference": 0.0967, "mean_absolute_difference_as_percent_of_the_mean_size": 13.1, "mean_absolute_difference_in_changes_between_members_as_percent_of_their_mean_size": 161.5}}}, {"quantity": "the polar phase's d33 with its plane clamped, in pm/V", "methods_and_checks": ["DFT, for one domain at 0 K, from structures that the learned potential PET-MAD proposed. Each functional has its own relaxations. Signs are for an axis along the polarisation, as counted from the fluorite structure. This quantity wasn't checked against measurements in HfO2 or ZrO2."], "members": [{"member": "n = 0 (Zr32O64)", "r²SCAN+rVV10": -4.43, "r²SCAN": -3.9, "PBEsol": -4.29, "LDA": -4.76, "HSE06": -3.56}, {"member": "n = 1 (Zr29Nb2SrO64)", "r²SCAN+rVV10": -4.83, "r²SCAN": -4.35, "PBEsol": -4.57, "LDA": -5.08, "HSE06": -4.01}, {"member": "n = 2 (Zr26Nb4Sr2O64)", "r²SCAN+rVV10": -3.94, "r²SCAN": -4.04, "PBEsol": -3.64, "LDA": -3.83, "HSE06": -4.4}], "agreement": {"margin": 0.05, "all methods": {"on_each_member's_sign": {"agree": 3, "disagree": 0}, "on_each_pair's_order": {"agree": 1, "disagree": 2}}, "r²SCAN against r²SCAN+rVV10": {"on_each_member's_sign": {"agree": 3, "disagree": 0}, "on_each_pair's_order": {"agree": 2, "disagree": 1}, "mean_difference": 0.303, "mean_absolute_difference_as_percent_of_the_mean_size": 8.4, "mean_absolute_difference_in_changes_between_members_as_percent_of_their_mean_size": 70.8}, "PBEsol against r²SCAN+rVV10": {"on_each_member's_sign": {"agree": 3, "disagree": 0}, "on_each_pair's_order": {"agree": 3, "disagree": 0}, "mean_difference": 0.233, "mean_absolute_difference_as_percent_of_the_mean_size": 5.3, "mean_absolute_difference_in_changes_between_members_as_percent_of_their_mean_size": 18.0}, "LDA against r²SCAN+rVV10": {"on_each_member's_sign": {"agree": 3, "disagree": 0}, "on_each_pair's_order": {"agree": 3, "disagree": 0}, "mean_difference": -0.157, "mean_absolute_difference_as_percent_of_the_mean_size": 5.2, "mean_absolute_difference_in_changes_between_members_as_percent_of_their_mean_size": 49.4}, "HSE06 against r²SCAN+rVV10": {"on_each_member's_sign": {"agree": 3, "disagree": 0}, "on_each_pair's_order": {"agree": 1, "disagree": 2}, "mean_difference": 0.41, "mean_absolute_difference_as_percent_of_the_mean_size": 16.3, "mean_absolute_difference_in_changes_between_members_as_percent_of_their_mean_size": 149.4}}}, {"quantity": "the tetragonal phase's mean static permittivity", "methods_and_checks": ["DFT, for one domain at 0 K, from structures that the learned potential PET-MAD proposed. Each functional has its own relaxations. Against measurements, the static permittivity of stress-free cells in r²SCAN+rVV10 had errors of −31 to +145% (8 values) in HfO2 and its alloys and −11 to +27% (6 values) in ZrO2 and its alloys."], "members": [{"member": "n = 0 (Zr32O64)", "r²SCAN+rVV10": 48.7, "r²SCAN": 56.8, "PBEsol": 51.5, "LDA": 40.2, "HSE06": 52.3}, {"member": "n = 1 (Zr29Nb2SrO64)", "note": "In HSE06 the tetragonal cell has distorted with the cell's own period, and only 69% of the Hf and Zr that could have eight bonds keep them. That can halve its permittivity. The other methods are in a less distorted form.", "r²SCAN+rVV10": 42.8, "r²SCAN": 53.4, "PBEsol": 46.2, "LDA": 38.2, "HSE06": 41.2}, {"member": "n = 2 (Zr26Nb4Sr2O64)", "note": "In r²SCAN+rVV10, r²SCAN, PBEsol and HSE06 the tetragonal cell has distorted with the cell's own period, and only 31 to 38% of the Hf and Zr that could have eight bonds keep them. That can halve its permittivity. The other methods are in a less distorted form. The tetragonal phase's ions don't respond linearly to fields of ±1 MV/cm in r²SCAN+rVV10, so its linear values may hold only for much smaller ones.", "r²SCAN+rVV10": 40.6, "r²SCAN": 37.7, "PBEsol": 36.2, "LDA": 45.8, "HSE06": 35.8}], "agreement": {"margin": 0.4, "all methods": {"on_each_member's_sign": {"agree": 3, "disagree": 0}, "on_each_pair's_order": {"agree": 1, "disagree": 2}}, "r²SCAN against r²SCAN+rVV10": {"on_each_member's_sign": {"agree": 3, "disagree": 0}, "on_each_pair's_order": {"agree": 3, "disagree": 0}, "mean_difference": 5.27, "mean_absolute_difference_as_percent_of_the_mean_size": 16.4, "mean_absolute_difference_in_changes_between_members_as_percent_of_their_mean_size": 166.7}, "PBEsol against r²SCAN+rVV10": {"on_each_member's_sign": {"agree": 3, "disagree": 0}, "on_each_pair's_order": {"agree": 3, "disagree": 0}, "mean_difference": 0.6, "mean_absolute_difference_as_percent_of_the_mean_size": 8.0, "mean_absolute_difference_in_changes_between_members_as_percent_of_their_mean_size": 96.3}, "LDA against r²SCAN+rVV10": {"on_each_member's_sign": {"agree": 3, "disagree": 0}, "on_each_pair's_order": {"agree": 1, "disagree": 2}, "mean_difference": -2.63, "mean_absolute_difference_as_percent_of_the_mean_size": 13.9, "mean_absolute_difference_in_changes_between_members_as_percent_of_their_mean_size": 169.1}, "HSE06 against r²SCAN+rVV10": {"on_each_member's_sign": {"agree": 3, "disagree": 0}, "on_each_pair's_order": {"agree": 3, "disagree": 0}, "mean_difference": -0.933, "mean_absolute_difference_as_percent_of_the_mean_size": 7.6, "mean_absolute_difference_in_changes_between_members_as_percent_of_their_mean_size": 103.7}}}, {"quantity": "the monoclinic phase's mean static permittivity", "methods_and_checks": ["DFT, for one domain at 0 K, from structures that the learned potential PET-MAD proposed. Each functional has its own relaxations. Against measurements, the static permittivity of stress-free cells in r²SCAN+rVV10 had errors of −31 to +145% (8 values) in HfO2 and its alloys and −11 to +27% (6 values) in ZrO2 and its alloys."], "members": [{"member": "n = 0 (Zr32O64)", "r²SCAN+rVV10": 19.8, "r²SCAN": 20.1, "PBEsol": 20.6, "LDA": 19.5, "HSE06": 19.2}, {"member": "n = 1 (Zr29Nb2SrO64)", "r²SCAN+rVV10": 21.0, "r²SCAN": 21.4, "PBEsol": 21.9, "LDA": 20.5, "HSE06": 20.6}, {"member": "n = 2 (Zr26Nb4Sr2O64)", "r²SCAN+rVV10": 21.7, "r²SCAN": 22.3, "PBEsol": 22.6, "LDA": 21.1, "HSE06": 21.7}], "agreement": {"margin": 0.2, "all methods": {"on_each_member's_sign": {"agree": 3, "disagree": 0}, "on_each_pair's_order": {"agree": 3, "disagree": 0}}, "r²SCAN against r²SCAN+rVV10": {"on_each_member's_sign": {"agree": 3, "disagree": 0}, "on_each_pair's_order": {"agree": 3, "disagree": 0}, "mean_difference": 0.433, "mean_absolute_difference_as_percent_of_the_mean_size": 2.1, "mean_absolute_difference_in_changes_between_members_as_percent_of_their_mean_size": 15.8}, "PBEsol against r²SCAN+rVV10": {"on_each_member's_sign": {"agree": 3, "disagree": 0}, "on_each_pair's_order": {"agree": 3, "disagree": 0}, "mean_difference": 0.867, "mean_absolute_difference_as_percent_of_the_mean_size": 4.2, "mean_absolute_difference_in_changes_between_members_as_percent_of_their_mean_size": 5.3}, "LDA against r²SCAN+rVV10": {"on_each_member's_sign": {"agree": 3, "disagree": 0}, "on_each_pair's_order": {"agree": 3, "disagree": 0}, "mean_difference": -0.467, "mean_absolute_difference_as_percent_of_the_mean_size": 2.2, "mean_absolute_difference_in_changes_between_members_as_percent_of_their_mean_size": 15.8}, "HSE06 against r²SCAN+rVV10": {"on_each_member's_sign": {"agree": 3, "disagree": 0}, "on_each_pair's_order": {"agree": 3, "disagree": 0}, "mean_difference": -0.333, "mean_absolute_difference_as_percent_of_the_mean_size": 1.6, "mean_absolute_difference_in_changes_between_members_as_percent_of_their_mean_size": 31.6}}}]}